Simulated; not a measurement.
{"formula": "PdCu5Au2", "space_group": "I4/mmm", "property": "Bader charges", "method": {"name": "r²SCAN, with Bader's analysis of the density", "program": "our DFT code", "known_error": "In our tests on over 100 crystals, our DFT code's and VASP's mean charges of an element differed by 0.01 e in the median, and by about 0.3 e at most, in perchlorates, where our DFT code's match a calculation with all the electrons."}, "notes": ["Sites are numbered by element in the order of the structure's list, and are given only where an element's atoms differ by 0.05 e or more.", "A Bader charge is not an oxidation state: in a salt it's usually smaller, and in an alloy it also counts how the atoms share the space.", "Our own script averages the atoms' charges, and gives any maximum of the density on a bond between two like atoms of a non-metal or metalloid to those atoms.", "Electrons between the atoms, as in an electride, count as an atom's unless the density has a maximum there.", "The values leave out spin–orbit coupling."], "structure": {"cell": {"a": 5.46, "c": 7.226}, "sites": [["Pd", "2a", 0, 0, 0], ["Cu", "2b", 0, 0, 0.5], ["Cu", "8f", 0.25, 0.25, 0.25], ["Au", "4c", 0, 0.5, 0]], "relaxed_in": "r²SCAN", "starting_structure": "a calculated one from the Alexandria database"}, "values": {"mean_charges_e": {"Pd": -0.22, "Cu": 0.24, "Au": -0.49}, "charges_of_unlike_sites_e": {"Cu1": 0.2, "Cu2": 0.25}, "mean_basin_volumes_Å3": {"Pd": 15.2, "Cu": 11.3, "Au": 17.9}}, "ground_state": {"method": "r²SCAN", "program": "our DFT code", "energy_above_hull_meV_per_atom": 10, "magnetic_order": "none"}, "run_times": {"this_property": ["Our DFT code, r²SCAN single point with Bader charges (8 atoms, 10×10×10 k-mesh): 28 s on 4 vCPUs (AMD EPYC)."]}}